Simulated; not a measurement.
{"formula": "C16H19N2Sb", "space_group": "P-1", "property": "spin–orbit splittings at the band edges", "method": {"name": "r²SCAN with spin–orbit coupling", "program": "dft", "known_error": "In our tests on 11 semiconductors with no atom heavier than tellurium, r²SCAN's split-off energies were typically 5% under the measured ones (in Carrier and Wei, arXiv:cond-mat/0403409), while its gaps are usually too narrow, and its spin splittings have had only one test against measurement (Sakano et al., arXiv:1205.3005)."}, "notes": ["The bands, and so the gap, were made self-consistent with spin–orbit coupling, with no atom moved.", "The crystal has an inversion, which with time reversal keeps every level twofold, so no band's spins are split.", "Coordinates of k are in the reciprocal axes of the conventional cell.", "The remaining notes are on the crystal's structure and ground state.", "In a crystal of molecules, the gap in r²SCAN+rVV10 was typically 35 to 45% narrower than by G₀W₀ in our tests."], "values": {"r²SCAN_gap_without_the_coupling_eV": 2.37, "r²SCAN_gap_with_the_coupling_eV": 2.35, "valence_top_at": "zone-boundary point k = (−0.5, 0.5, 0.5)", "conduction_bottom_at": "zone-boundary point k = (0, 0, 0.5)", "valence_spin_splitting_meV": 0, "valence_spin_splitting_coefficient_α_eV_Å": 0, "conduction_spin_splitting_meV": 0, "conduction_spin_splitting_coefficient_α_eV_Å": 0}, "structure": {"cell": {"a": 7.868, "b": 9.682, "c": 10.791, "alpha": 101.34, "beta": 110.46, "gamma": 107.15}, "sites": [["N", "2i", 0.065, 0.0796, 0.1293], ["N", "2i", 0.0566, 0.2721, 0.9551], ["H", "2i", 0.0741, 0.8633, 0.4899], ["H", "2i", 0.0993, 0.6504, 0.6654], ["H", "2i", 0.1777, 0.3131, 0.048], ["H", "2i", 0.1807, 0.6004, 0.4381], ["H", "2i", 0.2124, 0.9171, 0.3232], ["H", "2i", 0.2325, 0.1105, 0.838], ["H", "2i", 0.2636, 0.3278, 0.6685], ["H", "2i", 0.3075, 0.5585, 0.162], ["H", "2i", 0.3029, 0.0526, 0.7033], ["H", "2i", 0.3187, 0.9616, 0.8311], ["H", "2i", 0.3471, 0.8392, 0.4364], ["H", "2i", 0.358, 0.7241, 0.9094], ["H", "2i", 0.3614, 0.8303, 0.2769], ["H", "2i", 0.4076, 0.2888, 0.2052], ["H", "2i", 0.4109, 0.6056, 0.6209], ["H", "2i", 0.4554, 0.4897, 0.0979], ["H", "2i", 0.4804, 0.6804, 0.1204], ["H", "2i", 0.5142, 0.3917, 0.5752], ["H", "2i", 0.4679, 0.8022, 0.6937], ["C", "2i", 0.0339, 0.1687, 0.4692], ["C", "2i", 0.0223, 0.8984, 0.673], ["C", "2i", 0.0584, 0.3723, 0.88], ["C", "2i", 0.07, 0.5666, 0.3314], ["C", "2i", 0.0882, 0.5746, 0.7263], ["C", "2i", 0.0882, 0.669, 0.2578], ["C", "2i", 0.1171, 0.1425, 0.2725], ["C", "2i", 0.2248, 0.2743, 0.5588], ["C", "2i", 0.2182, 0.5175, 0.9408], ["C", "2i", 0.231, 0.6151, 0.8624], ["C", "2i", 0.23, 0.0119, 0.7663], ["C", "2i", 0.2601, 0.8214, 0.3263], ["C", "2i", 0.3134, 0.2455, 0.3642], ["C", "2i", 0.3637, 0.3104, 0.5061], ["C", "2i", 0.3728, 0.5637, 0.0875], ["C", "2i", 0.468, 0.2842, 0.3113], ["Sb", "2i", 0.1484, 0.916, 0.0423]], "relaxed_in": "r²SCAN+rVV10", "starting_structure": "a measured one from the Crystallography Open Database"}, "ground_state": {"method": "r²SCAN+rVV10", "program": "dft", "energy_above_hull_meV_per_atom": 140, "magnetic_order": "none"}, "notes_on_the_results": {"notes": ["Without the coupling, neither edge is a threefold level that lies clear of the other bands, so no split-off energy is given.", "The remaining notes are on the crystal's structure and ground state.", "Its volume ends 6% smaller than in the measured structure from which it began. The calculation leaves out thermal and zero-point expansion."]}, "run_times": {"this_property": ["r²SCAN single point, 2 runs (76 atoms): 7 s (18 k-points) and 27 s (60 k-points) on 16 vCPUs.", "r²SCAN single point with band energies, 3 runs (76 atoms, 18 k-points): from 13 s (bands at 45 k-points) to 57 s (bands at 83 k-points) on 16 vCPUs, summing to 88 s.", "r²SCAN+SOC single point with band energies (76 atoms, 18 k-points, with a search for the band edges over many further k-points): 80 s on 16 vCPUs (Intel Xeon).", "Together these used 54 vCPU-minutes."]}}